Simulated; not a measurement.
{"formula": "YPdAg", "space_group": "I4mm", "property": "plasma frequency and Fermi velocity", "method": {"name": "r²SCAN", "program": "The DFT code and BoltzTraP2 26.3.1", "known_error": "In our tests on 28 metals, its plasma frequencies missed the measured ones by 13% in the median and were mostly too high, most of all in the magnets Fe and FeSn, at 1.7 and 2.6 times the measured."}, "notes": ["BoltzTraP2 interpolated the bands from 330 irreducible k-points. The sums over the Fermi surface are at 300 K, without spin–orbit coupling. The plasma frequency is Drude's, unscreened. All electrons are taken to have one mean free path λ, which isn't calculated. Correlations that make electrons heavier are left out."], "caution": "The crystal's structure or ground state is in some doubt; see the notes after the results.", "values": {"plasma_frequency_eV": 4.41, "rms_fermi_velocity_1e5_m_per_s": 5.42, "resistivity_times_mean_free_path_1e-16_ohm_m2": 14.5, "lowest_plasma_frequency_eV": 4.32, "highest_plasma_frequency_eV": 4.6, "resistivity_times_mean_free_path_along_best_axis_1e-16_ohm_m2": 12.6, "resistivity_times_mean_free_path_along_worst_axis_1e-16_ohm_m2": 15.7}, "structure": {"cell": {"a": 3.642, "c": 9.114}, "sites": [["Y", "2a", 0, 0, 0], ["Pd", "2a", 0, 0, 0.3423], ["Ag", "2a", 0, 0, 0.6782]], "relaxed_in": "r²SCAN", "starting_structure": "a calculated one from the Alexandria database"}, "ground_state": {"method": "r²SCAN", "program": "dft", "energy_above_hull_meV_per_atom": 56, "magnetic_order": "none"}, "notes_on_the_results": {"notes": ["The plasma frequency is 4.32 eV in the ab plane and 4.60 along c, with a root mean square of 4.41. On their own k-mesh, these sums have 0.51 states per eV and atom at the Fermi level.", "The resistivity times λ is 15.7 × 10⁻¹⁶ Ω m² in the ab plane and 12.6 along c, with a harmonic mean of 14.5.", "The remaining notes are on the crystal's structure and ground state.", "The crystal lies 56 meV per atom above another structure of this formula, one from Alexandria in space group Cmcm."]}, "run_times": {"this_property": ["r²SCAN single point with band energies, 3 runs (3 atoms, 864 k-points): from 7 s (bands at 117 k-points) to 28 s (bands at 320 k-points) on 4 vCPUs, summing to 45 s.", "BoltzTraP2, band interpolation and Boltzmann transport, 2 runs (3 atoms, 2 bands): 7 s (117 irreducible k-points) and 7 s (330 irreducible k-points) on 4 vCPUs (AMD EPYC).", "Together these used 3.9 vCPU-minutes."]}}